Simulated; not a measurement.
{"film": "amorphous In–Zn oxide (In:Zn = 2:1)", "defect": "one H in an oxygen vacancy", "method": "Plane-wave PAW DFT in VASP 6.6.1, with the potentials In_d, Ga_d_GW, Zn, O and H, at 450 eV, in a periodic amorphous cell of about 72 metal atoms, made self-consistent at the one k-point (¼, ¼, ¼). Each run begins with a rough one in PBEsol, which in a charged cell gives a BRMIX warning, as it starts from neutral atoms. Every run is a single point at a structure that r²SCAN relaxed in our DFT code, in a cell that a learned potential had quenched. A defect's structure is a minimum from a search about one site. It needn't be the lowest there, nor its charge the stable one. The cell has one defect for about 100 O, and a uniform background cancels any charge. Its O are matched to the perfect film's by the least movement, which also names any vacant site, and a distance from the defect is from the nearest of that site and its H. r²SCAN and LAK are meta-GGAs, and HSE06 is a screened hybrid. A shift is a core electron's binding energy, as XPS sees it, less its element's mean in the perfect cell. An initial-state shift has no hole, and is that of the depth of r²SCAN's 1s level, for the metals too. A shift with the hole comes from the cost in total energy of taking an electron from one atom's O 1s, In 3d, Ga 2p or Zn 2p shell and out of the cell, while the valence electrons relax, without spin, and the atoms and the other core electrons are held. That cost less the 1s level's depth is set against its mean over eight O, or two atoms of that metal, drawn at random from the perfect cell, and the difference is added to the initial-state shift. A defect's cell is aligned with the perfect one on the levels of the half of the atoms that lie furthest from the defect. The atoms described are any hydroxyl's O, the nearest metal to any H on metal and, where electrons are trapped, the nearby metal or pair of metals whose spheres gain most s electrons in r²SCAN. Beside an H, those must also match the metals that hold the electrons in our DFT code. If that leaves no O or no metal, the most changed one is added, which is that within 4 Å whose 1s level the defect moves most, up or down. In, Ga and Zn count as bonded to O within 2.65, 2.35 and 2.5 Å, and to H within 2.45, 2.2 and 2.25, and H to O within 1.3.", "film's_making": "The film is modelled by 8 cubic, periodic and stoichiometric cells of 168 atoms, with no surface and no hydrogen of their own. A learned potential cooled each from a melt, at 30 K/ps from 1,900 to 700 K, at no pressure. Most compositions were cooled more slowly, but those like this one then tend to crystallise. r²SCAN relaxed the cells to zero pressure, though a cube keeps a shear stress of about 1 GPa, and aged them: it put a vacancy (neutral, and +2) or a proton at each O, or a hydride beside each metal atom, relaxed, undid that and relaxed again, and kept any form that was over 0.04 eV lower with no O–O or metal–metal bond. A wider search can still find lower ones. A sputtered or ALD film isn't made so, and its structure may differ.", "known_errors": "An initial-state shift can have the wrong sign beside a defect: in our first 450 or so defects, r²SCAN's hole added 0.4 to 1.0 eV at a hydroxyl, and took 0.3 to 1.0 eV from a metal with trapped electrons, 0.2 ± 0.1 from a hydride's metal and 0.1 ± 0.2 from an O beside a vacancy. Beside a charged defect that was alone, with no free carriers, the shifts would be roughly 0.2 eV higher for each positive charge and lower for each negative one, which can be 100% of them, and that isn't added. The few drawn atoms leave the zero of the shifts with a hole unsure by about 0.04 eV, or 8% of a shift of 0.5 eV. In five defects' cells, a cutoff of 600 eV or four k-points moved r²SCAN's shifts by at most 0.01 eV, or 2% of their mean size. Between gases, such shifts were within about 5% of those of PySCF with all electrons, though each metal had only two or three gases. No larger cell was tried, and no second code has repeated a film.", "lab_check": "Against hydroxyls' measured O 1s shifts in eight crystalline hydroxides and oxyhydroxides, r²SCAN's were 14% (0.16 eV) off on average, mostly too small, which passes our bar of 25%. LAK's and HSE06's were 12% off. In amorphous InGaZnO₄, ZnGa₂O₄ and ZnAl₂O₄, seven separations of O 1s from a metal's line, less the same in that metal's own oxide, were 92% (0.23 eV) off in r²SCAN, which misses that bar, though the sources themselves scatter by 0.1 to 0.3 eV. The shifts of metal–metal bonds in GaSe and InSe had the right sign and were 33% too small, but are too few for a test. No shift at a vacancy or a hydride was checked.", "series": "XPS shifts: single H atoms in oxygen vacancies in amorphous In–Zn oxide (In:Zn = 2:1)", "cell": {"name": "cell 5, site 150, from a later search", "atoms_with_no_defect": "In48 Zn24 O96", "side_Å": 12.98, "film's_density_g/cm³": 6.48}, "charge": "−1", "hydrogen_is": "H on metal", "metals_about_the_vacant_site_in_the_perfect_film": "In3", "atoms_within_4_Å_of_the_defect_or_described_below,_by_their_numbers_in_this_cell,_xyz_in_Å": "the vacant site: -0.49 -1.83 0.39; H 167: 0.00 0.00 0.00; In 46: 0.97 -1.58 1.26; In 19: -1.79 0.82 -0.19; In 34: 1.30 1.52 0.54; In 6: 0.56 -3.70 -0.42; O 138: -2.41 -1.33 -0.82; In 0: -2.78 -1.97 1.33; O 93: -0.67 2.17 1.11; O 97: 2.52 -0.21 0.75; O 164: -1.35 0.81 -2.25; O 113: -1.55 -2.71 2.77; O 86: -0.78 -3.34 -2.06; O 81: 0.25 -0.42 2.89; In 36: -0.91 -1.23 -2.55; O 150: 1.55 2.11 -1.41; O 122: -2.58 -3.99 0.40; O 156: -2.58 0.14 1.74; Zn 60: -2.85 -3.30 -1.40; O 117: 0.47 -4.93 1.41; In 10: -1.36 1.22 2.99; O 89: 1.00 -1.06 -3.33; O 75: 2.50 -3.23 -1.19; O 110: 2.63 -3.06 1.95; O 102: 1.94 2.02 2.47; In 8: -1.72 -4.83 2.29; Zn 59: 2.53 -1.77 -2.49", "about_this_form": ["This form is a minimum in r²SCAN, but not in HSE06. Relaxing it in HSE06 in our DFT code led to another structure, with a move of 0.7 Å. All values here, HSE06's included, are at r²SCAN's structure.", "In r²SCAN this form's highest filled level lies over the conduction edge or within 0.3 eV of it, so in a larger cell the band may take its electrons.", "Its H is bonded as at charge +1, and metals nearby trap the two further electrons. Except in Ga-rich films with no In, such forms nearly always lie over their site's form at +1 in HSE06, even with the Fermi level at the conduction edge."], "atoms": [{"line": "O 1s of atom 93", "is": "the most changed O within 4 Å", "neighbours_(and_how_many_O_each_metal_has)": "In at 2.16 Å (4 O), In at 2.18 Å (5 O), In at 2.21 Å (6 O), In at 2.21 Å (6 O)", "from_the_defect_Å": 2.53, "in_the_perfect_film": "In at 2.14 Å (4 O), In at 2.15 Å (5 O), In at 2.25 Å (6 O), In at 2.34 Å (6 O)", "moved_from_there_Å": 0.25, "initial-state_shift_in_r²SCAN_eV": 0.14, "of_which_the_change_from_the_perfect_film_eV": -0.38, "shift_with_the_hole_eV": {"r²SCAN": 0.11, "LAK": 0.12, "HSE06": 0.12}}, {"line": "In 3d of atom 19", "is": "the nearest metal to an H on metal", "neighbours": "O at 2.11, 2.11, 2.18, 2.19 and 2.32 Å; H at 1.97 Å; nearest metal In at 3.22 Å", "from_the_defect_Å": 1.97, "in_the_perfect_film": "O at 2.05, 2.10, 2.14, 2.15 and 2.40 Å; nearest metal Zn at 3.18 Å", "moved_from_there_Å": 0.15, "initial-state_shift_in_r²SCAN_eV": 0.15, "of_which_the_change_from_the_perfect_film_eV": -0.35, "shift_with_the_hole_eV": {"r²SCAN": 0.07, "LAK": 0.06, "HSE06": 0.03}}, {"line": "In 3d of atom 46", "is": "a metal with a share of the trapped electrons", "neighbours": "O at 2.13, 2.13 and 2.33 Å; H at 2.24 Å; nearest metal In at 2.73 Å", "from_the_defect_Å": 1.71, "in_the_perfect_film": "O at 2.03, 2.05, 2.13, 2.14 and 2.41 Å; nearest metal In at 3.09 Å", "moved_from_there_Å": 0.34, "s_electrons_gained_in_r²SCAN": 0.15, "initial-state_shift_in_r²SCAN_eV": 0.46, "of_which_the_change_from_the_perfect_film_eV": 0.35, "shift_with_the_hole_eV": {"r²SCAN": -0.09, "LAK": -0.11, "HSE06": -0.14}}, {"line": "In 3d of atom 6", "is": "a metal with a share of the trapped electrons", "neighbours": "O at 2.14, 2.15, 2.15 and 2.21 Å; nearest metal In at 2.73 Å", "from_the_defect_Å": 2.3, "in_the_perfect_film": "O at 2.10, 2.14, 2.15, 2.16, 2.18 and 2.54 Å; nearest metal In at 3.09 Å", "moved_from_there_Å": 0.47, "s_electrons_gained_in_r²SCAN": 0.1, "initial-state_shift_in_r²SCAN_eV": 0.15, "of_which_the_change_from_the_perfect_film_eV": 0.24, "shift_with_the_hole_eV": {"r²SCAN": -0.26, "LAK": -0.31, "HSE06": -0.32}}], "other_atoms_within_4_Å": {"columns": "the atom (and its neighbours), its distance from the defect in Å, its initial-state shift in r²SCAN, and the change in that from the perfect film, in eV", "rows": ["In 34 (4 O and 1 H, was 4 O) 2.07 0.30 -0.28", "O 138 (In4Zn) 2.33 0.29 0.22", "In 0 (5 O, was 6 O) 2.48 0.20 0.32", "O 97 (In3) 2.64 -0.08 -0.30", "O 164 (In3) 2.75 -0.07 -0.20", "O 113 (In3, was In3Zn) 2.75 -0.21 0.08", "O 86 (In3Zn) 2.89 0.45 0.18", "O 81 (In4) 2.93 0.05 -0.09", "In 36 (5 O) 2.97 0.20 0.16", "O 150 (In2Zn) 2.98 -0.02 -0.14", "O 122 (In2Zn2, was In3Zn2) 3.00 -0.12 -0.34", "O 156 (In3Zn) 3.12 -0.14 -0.15", "Zn 60 (5 O) 3.31 0.05 -0.04", "O 117 (In4) 3.40 0.20 -0.22", "In 10 (6 O) 3.50 -0.14 -0.11", "O 89 (In2Zn) 3.63 -0.04 0.02", "O 75 (InZn3, was In2Zn2) 3.66 -0.41 -0.28", "O 110 (In2Zn2) 3.70 0.33 -0.30", "O 102 (In2Zn2) 3.74 0.09 -0.08", "In 8 (6 O) 3.75 -0.41 -0.19", "Zn 59 (4 O) 3.97 -0.05 0.07"]}, "initial-state_shifts_in_r²SCAN_of_the_cell's_95_O": {"mean_change_from_the_perfect_film_of_the_15_within_4_Å_eV": -0.13, "greatest_eV": {"here": 0.57, "at_the_same_sites_in_the_perfect_film": 0.73}, "number_over_+0.8_eV": {"here": 0, "at_the_same_sites_in_the_perfect_film": 0}}, "rough_addition_to_the_shifts_beside_the_defect_if_it_were_alone,_with_no_background_or_free_carriers,_as_a_point_charge_in_the_film's_calculated_static_permittivity_eV": -0.18, "mean_seconds_for_one_hole_on_16_vCPUs,_with_the_last_two_starting_from_r²SCAN's_orbitals": {"the start in PBEsol": 229, "r²SCAN": 518, "LAK": 526, "HSE06": 2186}, "run_times": ["r²SCAN ground state, with core levels and field gradients, in VASP, 2 runs (168 atoms): 785 to 1,322 s each on 16 vCPUs (AMD EPYC, Intel Xeon).", "single points with a core hole in r²SCAN, then LAK, then HSE06, in VASP, 4 runs (168 atoms): 2,202 to 4,503 s each on 16 vCPUs (AMD EPYC, Intel Xeon).", "LAK ground state, with core levels and field gradients, in VASP (168 atoms): 750 s on 16 vCPUs (AMD EPYC).", "HSE06 ground state, with core levels and field gradients, in VASP (168 atoms): 2,423 s on 16 vCPUs (Intel Xeon)."]}